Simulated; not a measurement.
{"formula": "Cs5LiAs2", "space_group": "P6_3/mmc", "property": "refractive index and optical absorption", "method": {"name": "r²SCAN+rVV10 by independent particles, moved to HSE06's gap, without excitons, local fields, phonons or spin–orbit coupling", "program": "dft", "known_error": "In our tests on 54 crystals with direct gaps over 1.2 eV, it missed the refractive index measured below the gap by 3% on average, while Abbe numbers were about a quarter too high, and absorption near the edge was often only half the measured."}, "caution": "Some of these results are doubtful; see the notes after them.", "structure": {"cell": {"a": 6.248, "c": 20.104}, "sites": [["Cs", "2c", "1/3", "2/3", 0.25], ["Cs", "4e", 0, 0, 0.1382], ["Cs", "4f", "1/3", "2/3", 0.052], ["Li", "2d", "1/3", "2/3", 0.75], ["As", "4f", "1/3", "2/3", 0.6289]], "relaxed_in": "r²SCAN+rVV10", "starting_structure": "a calculated one, made by putting other elements into a structure from the Materials Project or the Crystallography Open Database and relaxing it with the learned potential PET-OMat"}, "values": {"refractive_index_at_long_wavelengths": 2.51, "electronic_permittivity": 6.31, "refractive_index_at_589_nm": 2.6, "refractive_index_at_589_nm_by_polarisation": {"across c": 2.37, "along c": 3.0}, "birefringence_at_long_wavelengths": 0.009, "birefringence_at_589_nm": 0.626, "abbe_number": null, "onset_of_direct_absorption_at_1_per_μm_eV": 1.38, "onset_above_band_gap_eV": 0.68, "onset_of_direct_absorption_at_10_per_μm_eV": 1.7, "direct_absorption_at_589_nm_per_μm": 15, "efficiency_of_an_ideal_solar_cell_0.5_μm_thick_by_direct_absorption_percent": 13.0}, "ground_state": {"method": "r²SCAN+rVV10", "program": "dft", "energy_above_hull_meV_per_atom": 10, "magnetic_order": "none"}, "notes_on_the_results": {"notes": ["Every transition is moved up by 0.35 eV, which makes the least direct gap 1.15 eV, as in HSE06. The band gap in HSE06 is 0.70 eV, and without phonons nothing is absorbed between the two.", "The transition across r²SCAN+rVV10's least direct gap, at Γ, is forbidden or nearly so: its Kane energy 2|p|²/m is under 0.01 eV. The first transition at that point whose mean Kane energy is 1 eV or more lies 0.32 eV higher.", "Some polarisation reaches 1 per μm at 1.26 eV, and at 1.46 eV all of them do, a spread of 0.20 eV. By axis, it is first reached at 1.46 eV across c and 1.26 eV along c.", "Up to 8 eV, the mean ε₂, smoothed by 0.1 eV, has peaks of 4.4 at 1.9 eV, 5.6 at 2.6 eV and 9.5 at 3.7 eV.", "Light of 589 nm lies above the direct gap, so the index there is the real part of a complex one, which we haven't tested and which can change fast with the wavelength. The mean index rises by 0.1635 from 656 to 486 nm, for an Abbe number of 9.8, which doesn't count, since the crystal absorbs at or near those wavelengths.", "Sunlight (AM1.5G) offers 60.7 mA/cm² above the band gap of 0.70 eV, of which a film 500 nm thick on a mirror, with no reflection at its front, absorbs 34.6 by direct transitions. With only the radiative loss of a perfect absorber with that gap, a film's efficiency would be 13.0%. With so indirect a gap a real film also absorbs with a phonon's help, as silicon does, and could be far more efficient.", "The onsets share the error of HSE06's gap. In our tests on 27 semiconductors to which it gave under 1 eV, HSE06 missed the measured gap by 0.2 eV on average.", "The remaining notes are on the crystal's structure and ground state.", "In r²SCAN+rVV10, a gap as narrow as this crystal's is often half the real one, or less."]}, "run_times": {"this_property": ["HSE06 single point with band energies (16 atoms, 50 k-points, bands at 4 k-points): 39 s on 32 vCPUs (Intel Xeon).", "r²SCAN+rVV10 single point with independent-particle optics (16 atoms, 72 k-points, 190 bands, k·p interpolation between the k-points): 3.4 min on 4 vCPUs (Intel Xeon).", "r²SCAN+rVV10 single point with independent-particle optics (16 atoms, 72 k-points, 1 k-point for the optics, 29 empty bands): 74 s on 4 vCPUs (Intel Xeon).", "Together these used 39 vCPU-minutes."]}}